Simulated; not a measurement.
{"formula": "RbCeMnSe3", "space_group": "Cmcm", "property": "magnetic ground state among collinear orders", "method": {"name": "r²SCAN+rVV10", "program": "dft", "known_error": "On compounds of Ce, Yb and the actinides in our tests, it told rightly whether a magnet has a net moment or is an antiferromagnet in 29 of 41, and gave moments to 30 of 43 that have no magnetic order. Its competing phases and elements may have used any of our builds. Put on one zero, their energies agreed within 0.13 meV per atom in nine of ten, but about one magnetic run in fifty ended in another state."}, "notes": ["The moments are spins alone, and a site's is that within a sphere whose radius is about 0.4 of its atom's shortest bond.", "r²SCAN leaves the 4f electron of trivalent Ce at the Fermi level, which can make an insulator a metal. A partly filled 4f shell has several states in r²SCAN, and a calculation can end in one that is up to 0.1 eV per atom above the lowest.", "The moment on Ce is the spin alone, without the orbital moment, which opposes the spin and is usually larger."], "caution": "Some of these results are doubtful; see the notes after them.", "structure": {"cell": {"a": 4.314, "b": 14.821, "c": 11.441}, "sites": [["Rb", "4c", 0, 0.2572, 0.25], ["Ce", "4a", 0, 0, 0], ["Mn", "4c", 0, 0.5375, 0.25], ["Se", "4c", 0, 0.9408, 0.25], ["Se", "8f", 0, 0.372, 0.567]], "relaxed_in": "r²SCAN+rVV10", "starting_structure": "a calculated one from the Alexandria database"}, "values": {"magnetic_order": "antiferromagnetic", "kind_of_order_is_decided_in_this_method": true, "net_moment_μB_per_formula_unit": 0.0, "site_moments_μB": {"Ce": [1.01, -1.01], "Mn": [4.15, -4.15]}, "list_of_orders": [{"order": "the ground state's order (spins opposed in all of the Mn–Mn pairs at 4.33 Å, none at 5.84 Å, half of the Ce–Mn pairs at 3.64 Å and half at 7.41 Å)", "energy_meV_per_magnetic_atom": -61}, {"order": "spins opposed in all of the Mn–Mn pairs at 4.33 Å, all at 5.84 Å, half of the Ce–Mn pairs at 3.64 Å and all at 7.41 Å", "energy_meV_per_magnetic_atom": -59}, {"order": "spins opposed in all of the Mn–Mn pairs at 4.33 Å, all at 5.84 Å, half of the Ce–Mn pairs at 3.64 Å and none at 7.41 Å", "energy_meV_per_magnetic_atom": -59}, {"order": "parallel spins", "energy_meV_per_magnetic_atom": 0}, {"order": "Ce opposed to Mn (spins opposed in none of the Mn–Mn pairs at 4.33 Å, none at 5.84 Å, all of the Ce–Mn pairs at 3.64 Å and all at 7.41 Å)", "energy_meV_per_magnetic_atom": 8.7}]}, "ground_state": {"method": "r²SCAN+rVV10", "program": "dft", "energy_above_hull_meV_per_atom": 15}, "notes_on_the_results": {"notes": ["By their coarse meshes of k-points, the list's energies can be several meV off.", "Mn spins are opposed in all of the Mn–Mn pairs at 4.31 Å and in none at 5.83 Å. Ce spins are opposed in all of the Ce–Ce pairs at 4.31 Å and in all at 5.72 Å.", "This is the lowest state found from ten collinear starts. The list's distances and energies, per Ce or Mn atom, are from rougher runs with fewer k-points, on the structure relaxed from parallel spins. With the two compared states relaxed and with the full k-points, this state lies 18.3 meV per Ce or Mn atom below parallel spins. The list leaves out further states, from −44 up.", "The list's differences are far larger than the final runs', so its states probably have other fillings of the orbitals, and those differences aren't couplings of the spins.", "Beside the open 4f shell of trivalent Ce, the gap in r²SCAN+rVV10 usually opens at the 4f levels, and one of this size was typically a third of HSE06's in our tests."]}}